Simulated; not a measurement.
{"formula": "Pb3GeO5", "space_group": "P2_1", "property": "point defect", "of": {"defect": "Cl on O's site", "site": ["O", "2a", 0.1248, 0.6936, 0.8933]}, "method": {"name": "HSE06 supercell at one k-point, with the atoms held where r²SCAN left them after a search in PBEsol, and corrected for its size", "program": "VASP 6.6.1, with our DFT code for the band gap and the permittivities, and pydefect 0.10.1 for the correction"}, "notes": ["Only the nearest neighbours are listed, so longer bonds may be left out.", "A shallow level's depth isn't the hybrid's own, since the model takes its mass and permittivity from the study in r²SCAN. In such a compound of Pb, HSE06's gap may be too wide as well as too narrow, and the levels' depths err with it.", "The remaining notes are on the crystal's structure and ground state.", "The gap in r²SCAN is typically 20 to 30% too narrow, by our tests.", "With spin–orbit coupling a gap in r²SCAN is usually too narrow, so it needn't be nearer the real one than the gap without."], "caution": "Some of these results are doubtful; see the notes after them.", "structure": {"cell": {"a": 5.314, "b": 10.552, "c": 5.543, "beta": 93.17}, "sites": [["Pb", "2a", 0.0058, 0, 0.019], ["Pb", "2a", 0.0146, 0.7332, 0.4953], ["Pb", "2a", 0.476, 0.2487, 0.0526], ["Ge", "2a", 0.4758, 0.0082, 0.5536], ["O", "2a", 0.1248, 0.6936, 0.8933], ["O", "2a", 0.2, 0.5434, 0.4029], ["O", "2a", 0.3332, 0.0691, 0.8109], ["O", "2a", 0.3296, 0.0904, 0.3058], ["O", "2a", 0.4265, 0.8446, 0.5323]], "relaxed_in": "r²SCAN", "starting_structure": "a measured one from the Crystallography Open Database"}, "values": {"host_band_gap_eV": 3.31, "stable_charges": [1, 0], "transition_levels": [{"charges": "+1/0", "above_valence_band_eV": 3.27, "below_conduction_band_eV": 0.03, "kind": "shallow donor"}]}, "ground_state": {"method": "r²SCAN", "program": "our DFT code", "energy_above_hull_meV_per_atom": 0, "magnetic_order": "none"}, "notes_on_the_results": {"notes": ["Charges from +1 to −1 were calculated, in a supercell of 72 atoms whose images lie 11.1 Å apart. There, at one mean-value k-point, away from Γ, VASP relaxed twelve defect structures with PBEsol, and then, with r²SCAN, the best at each charge that the defect held. A relaxation stops, often at its first step in the second functional, once it is predicted to gain under 4 meV more in the first or 8 meV in the second, and that gain is counted. One that runs out of steps may have up to 50 meV left. The size correction (after Kumagai and Oba) uses a static permittivity of 12 to 28 by axis. Of three sites it is on the one that is lowest at a charge of +1, by 0.42 and 0.70 eV in PBEsol. Its other charges were started only there, and on another site its levels may differ. Of the five sites that O has, only three were calculated.", "VASP then ran HSE06 on two of the defect's structures and on the perfect cell, with the atoms held. Those are the states that were stable in r²SCAN or might become so, and the hybrid hasn't tested any other charge. The valence-band top is the perfect cell's highest level, moved by r²SCAN's step from its k-point to the true top, and the gap of 3.3 eV is HSE06's by our DFT code. These values leave out spin–orbit coupling, which narrows the ground state's gap by 0.17 eV.", "As the Fermi level rises through the gap, the defect's charge goes from +1 to 0. (+1/0) is shallow: no deeper state of its electron was found, and a hydrogen-like model with a calculated band mass of 0.8 free-electron masses binds it by roughly 0.033 eV. No negative state was found to be stable in the gap.", "Counting from the valence-band top, the study from r²SCAN's energies, in the same gap, has (+1/0) shallow, about 0.033 eV from the conduction-band bottom by a hydrogen-like model.", "At a charge of +1, it has 6 Pb at 2.70 to 3.20 Å and 3 O at 2.95 to 3.26 Å, where O had 4 Pb at 2.20 to 3.28 Å and 3 O at 2.82 to 3.24 Å, and lies 0.4 Å off the site.", "In HSE06 some of the charge is in a band at a charge of 0, so that state is left out.", "At a charge of −1 the extra electrons spread widely from each of the search's usual starting structures that settled in PBEsol, whose conduction band lies too low. So four distorted starting structures were relaxed again at a k-point where that band lies 0.26 eV higher. None gave a settled structure with those electrons localised in the gap. A DX centre isn't ruled out.", "These further numbers aren't settled. A state at a charge of 0 isn't counted, since some of the charge is in a band. If it is counted, then by HSE06's own states, at +1 and 0, (+1/0) lies 0.00 eV below the conduction-band bottom. The energy of so spread an electron depends on the cell. At its one k-point, the perfect crystal's lowest empty level lies 0.24 eV above the conduction-band bottom, and the electron gains up to 0.11 eV by exchange with itself.", "The remaining notes are on the crystal's structure and ground state.", "Learned potentials relaxed some other structures of this formula and put them higher, and DFT didn't calculate them, so one may still be lower."], "on_the_method": {"known_error": "Twenty donors' levels were 0.13 eV from measured ones on average, but the eight deeper than 0.1 eV were 0.3 off and the worst 1.2."}}, "run_times": {"this_property": ["Our DFT code, r²SCAN single point (18 atoms, 36 k-points): 20 s on 4 vCPUs (Intel Xeon 6975P-C).", "Our DFT code, HSE06 single point with band energies (18 atoms, 45 k-points, bands at 2 k-points): 2.7 min on 16 vCPUs (AMD EPYC).", "Our DFT code, r²SCAN single point with band energies (18 atoms, 64 k-points, bands at 4 k-points): 16 s on 4 vCPUs (AMD EPYC).", "Our DFT code, r²SCAN DFPT Γ-point phonons, permittivity and Born charges with their ground state (18 atoms, 48 k-points, further k-points of its own for the field's response): 83 s on 16 vCPUs (AMD EPYC).", "pydefect, finite-size charge corrections, 12 runs: 2 to 3 s each on 4 vCPUs (AMD EPYC), summing to 33 s.", "Its runs, timed or not, include those on the perfect crystal, and the semilocal search for the defect's structures."]}}